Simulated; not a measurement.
{"material": "amorphous Hf₅₆Nb₄₄ oxide", "nominal_atomic_percent": {"Hf": 17.39, "Nb": 13.66, "O": 68.94}, "how_its_cells_were_made": "The learned potential PET-MAD-S 1.6 cooled 6 melts of about 102 atoms (starting temperature 4000 to 4500 K) at 89 to 99 K/ps, with its pressure corrected to DFT's, to 45% of their starting temperature, and then to 300 K in a few ps. VASP, in r²SCAN+rVV10 without spin, then relaxed each glass's atoms and volume at 0 K. Springs kept the hot anions from pairing. So fast a quench leaves more disorder than a real glass has, and the composition may really crystallise or unmix.", "cell": "Number 3 of 6. One cell's values scatter about the glass's.", "atoms_in_the_cell": {"Hf": 18, "Nb": 14, "O": 71}, "structure": {"method": "A learned potential's quench, last relaxed in r²SCAN+rVV10 by our DFT code.", "cubic_cell_side_angstrom": 11.249, "positions_angstrom": {"Hf": [[11.17, 10.53, 1.91], [1.01, 1.74, 4.63], [7.51, 0.16, 5.65], [4.36, 6.32, 4.51], [0.05, 10.05, 5.26], [4.86, 9.56, 6.23], [8.53, 1.44, 2.88], [2.24, 4.41, 6.1], [10.32, 4.19, 3.36], [0.58, 2.95, 9.4], [1.23, 9.13, 10.84], [1.71, 7.4, 3.06], [7.48, 6.75, 0.05], [2.68, 0.76, 7.39], [3.67, 6.61, 0.48], [2.01, 5.92, 9.02], [6.81, 9.15, 3.16], [2.55, 0.94, 10.69]], "Nb": [[4.1, 0.36, 4.08], [5.81, 3.08, 5.22], [0.19, 5.63, 0.45], [6.0, 0.15, 0.25], [9.58, 7.41, 2.86], [9.46, 9.61, 10.01], [5.35, 6.36, 8.15], [5.37, 2.91, 9.26], [4.06, 9.09, 9.36], [6.76, 3.64, 1.36], [8.92, 8.66, 6.55], [8.26, 1.56, 9.09], [1.86, 7.46, 6.38], [7.46, 6.31, 5.08]], "O": [[3.21, 8.48, 11.16], [5.03, 1.98, 3.82], [0.95, 7.16, 10.37], [6.75, 6.38, 9.28], [7.75, 4.81, 0.31], [0.81, 6.02, 6.87], [7.76, 10.86, 3.64], [10.44, 9.01, 3.29], [5.57, 2.61, 6.91], [6.93, 1.57, 1.41], [8.2, 0.9, 7.41], [1.57, 2.59, 11.01], [10.78, 8.42, 6.51], [6.15, 7.22, 3.94], [5.79, 4.47, 2.58], [5.43, 3.32, 11.08], [0.76, 3.82, 4.72], [1.33, 8.84, 1.75], [8.55, 0.0, 10.3], [1.24, 11.13, 0.52], [6.6, 10.04, 1.36], [3.69, 6.98, 2.67], [9.71, 0.53, 1.65], [3.8, 8.0, 5.53], [8.91, 5.71, 3.79], [9.93, 2.32, 9.34], [5.23, 8.36, 7.87], [2.3, 6.11, 4.74], [0.81, 0.39, 6.24], [1.75, 6.14, 1.41], [10.27, 2.22, 3.9], [11.11, 4.14, 1.58], [8.44, 8.05, 4.4], [4.8, 4.55, 8.58], [8.36, 6.8, 6.65], [2.84, 5.15, 10.6], [8.53, 8.06, 10.28], [4.93, 9.96, 3.57], [9.37, 10.4, 5.64], [11.15, 9.63, 9.28], [6.89, 9.38, 5.87], [3.15, 10.83, 5.53], [8.47, 3.42, 2.45], [0.34, 0.02, 3.73], [2.21, 8.23, 8.02], [4.21, 4.35, 5.13], [4.03, 10.48, 7.82], [4.0, 7.01, 9.48], [3.85, 1.72, 9.01], [5.61, 6.8, 0.55], [7.13, 4.46, 5.11], [9.89, 6.57, 0.97], [5.49, 0.25, 5.66], [5.79, 6.27, 6.24], [3.23, 6.0, 7.18], [5.44, 9.87, 10.24], [7.27, 3.17, 8.93], [0.1, 4.88, 9.98], [2.53, 2.32, 6.08], [1.42, 8.6, 4.78], [7.92, 7.82, 1.89], [6.37, 1.1, 9.84], [4.26, 0.59, 0.61], [10.42, 9.32, 0.43], [11.19, 6.35, 3.26], [2.54, 1.21, 3.44], [7.49, 1.93, 4.74], [1.37, 1.17, 8.82], [2.56, 10.33, 9.74], [8.6, 9.42, 8.13], [1.73, 3.99, 8.09]]}}, "density": {"method": "The volume that VASP's r²SCAN+rVV10 gave after the learned potential's quench.", "known_error": "It was 4% from the measured density (root mean square) in 45 oxide glasses and dense films.", "g_per_cm3": 6.59}, "thermal_conductivity": {"method": "Calculated by the harmonic theory of Allen and Feldman, in r²SCAN+rVV10 without spin, by our plane-wave PAW DFT code. That relaxed the cell's atoms again at its volume, to 0.003 eV/Å, and found its force constants by perturbation theory, at 500 eV and Γ. They were interpolated to 4×4×4 wavevectors, with the long-ranged forces of the Born charges. A mode's diffusivity sums its couplings to the others by the heat flux, and we gave that sum's delta function a Gaussian's standard deviation of 1.1 meV, which is four spacings of the lower half of the modes. The modes have Bose–Einstein statistics, and the structure is frozen at every temperature. Anharmonicity, the long free paths of sound waves, any electrons' heat and a film's interfaces are left out.", "known_error": "It usually reads low, and it failed its check on films. For about 55 bulk oxide glasses at room temperature, it gave a median 0.8 of the measured value, and 0.65 to 1.1 for eight in ten. About a quarter of those were measured as diffusivities, which we multiplied by our own heat capacities. For 19 oxide and nitride films the median was 0.8 too, but that range was 0.5 to 1.6, and it predicted the changes between one laboratory's films no better than assuming none. In–Zn and In–Ga–Zn oxides read 0.45 to 0.75, and no oxide of Hf or Zr could be checked. Other temperatures are nearly unchecked, and the cold values can be much lower still, as Si₃N₄'s was at 100 K.", "at_300_k_w_per_m_k": 0.72, "along_x_y_and_z_at_300_k_w_per_m_k": [0.695, 0.808, 0.658], "by_temperature_w_per_m_k": {"100 K": 0.363, "150 K": 0.495, "200 K": 0.593, "250 K": 0.666, "300 K": 0.72, "400 K": 0.79, "500 K": 0.829, "600 K": 0.854}}, "dielectric_response": {"method": "Perturbation theory in r²SCAN+rVV10 by our DFT code, on a shifted 2×2×2 mesh, with the ions' part from the harmonic modes at Γ. One soft mode can dominate that part in a cell.", "known_error": "These weren't themselves checked against measurements. In 356 oxide cells both constants were a median 2% above those of a method in VASP, whose static constant erred by about 25% against measured oxides. That one was 1.6 to 1.8 times too high for five of nine films with much La or Zr, and only 0.4 to 0.6 of the four highest measured constants, those of Nb₂O₅, SrTa₂O₆, LaLuO₃ and a bismuth borate.", "electronic_dielectric_constant": 4.25, "static_dielectric_constant": 18.5, "mean_born_charges_e": {"Hf": 5.09, "Nb": 5.72, "O": -2.42}}, "run_times": ["r²SCAN+rVV10 relaxation, perturbation theory with a field and Allen–Feldman sums in our DFT code (103 atoms): 834 s on 16 vCPUs (AMD EPYC)."]}